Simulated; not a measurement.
{"formula": "Ni14RhGa", "space_group": "Amm2", "property": "orbital make-up of the electronic states", "method": {"name": "r²SCAN, with Löwdin's projections of the states", "program": "our DFT code", "known_error": "In our tests on 61 crystals, our DFT code and VASP agreed within 0.05 eV on a centre and 1 point on a share nine times in ten, but another choice of orbitals often changes a share by 10 to 60% of itself, and typically moves a centre by 0.1 eV, or by 0.3 for an early metal's d and 0.7 for a metal's p."}, "notes": ["Our DFT code projects the states on free atoms' orbitals, made orthogonal by Löwdin's method, and our own script averages over energy, so counts and shares are approximate.", "A shell's centre is the mean energy of the middle 80% of its filled states, over all its element's atoms, and its marks are the means around their 10% and 90% points. Its count includes its share of the bonds, so a formally empty shell has one too.", "Energies are from the Fermi level, and states are counted down to −12 eV, or −17 for Ga 4s and Ga 4p. A shell may have gaps between its marks, so its centre is a mean and needn't be a level. Weight in a distant band can pull a mark far out, and the centre too.", "Densities of states are of both spins, and are converged to about 5%, except beside narrow peaks and in dips. Those at the Fermi level are averaged over about 0.1 eV, so beside a steep edge they take in its tail.", "The rest of the states lies in shells that aren't named, such as most elements' outer s, or in no orbital, as between the atoms. Most metals' empty p shells aren't projected on, so their neighbours' counts and shares take in part of that weight.", "The remaining notes are on the crystal's structure and ground state.", "r²SCAN can give a metal moments that are too large, or that the real one lacks, and can choose the wrong order."], "structure": {"cell": {"a": 8.142, "b": 4.966, "c": 8.665}, "sites": [["Ni", "2a", 0, 0, 0.0001], ["Ni", "2a", 0, 0, 0.5], ["Ni", "4c", 0.2453, 0, 0.1645], ["Ni", "4c", 0.2478, 0, 0.6657], ["Ni", "4d", 0, 0.2503, 0.749], ["Ni", "4e", 0.5, 0.2486, 0.0807], ["Ni", "8f", 0.2443, 0.2488, 0.9169], ["Rh", "2b", 0.5, 0, 0.3297], ["Ga", "2b", 0.5, 0, 0.831]], "relaxed_in": "r²SCAN", "starting_structure": "a calculated one from the Alexandria database"}, "values": {"filled_shells": {"Ni 3d": {"electrons_per_atom": 8.8, "centre_eV": -2.26, "lower_mark_eV": -4.2, "upper_mark_eV": -0.7}, "Rh 4d": {"electrons_per_atom": 8.4, "centre_eV": -3.21, "lower_mark_eV": -5.4, "upper_mark_eV": -0.7}, "Ga 4s": {"electrons_per_atom": 1.2, "centre_eV": -8.0, "lower_mark_eV": -9.8, "upper_mark_eV": -2.9}, "Ga 4p": {"electrons_per_atom": 2.6, "centre_eV": -4.5, "lower_mark_eV": -6.9, "upper_mark_eV": -1.5}}, "states_at_the_fermi_level_per_eV_per_atom": 1.13, "mean_states_per_eV_per_atom_in_ranges_from_the_fermi_level": {"−1.5 to 0 eV": 1.78, "−0.3 to 0 eV": 1.1, "0 to 0.3 eV": 1.07, "0 to 1.5 eV": 0.65}, "shares_at_the_fermi_level_percent": {"Ni 3d": 87, "Rh 4d": 4, "Ga 4p": 1, "Ga 4s": 1, "the rest": 7}, "states_at_the_fermi_level_per_eV_per_atom_of_its_element": {"Ni 3d": 1.13, "Rh 4d": 0.7, "Ga 4s": 0.12, "Ga 4p": 0.18}}, "ground_state": {"method": "r²SCAN", "program": "our DFT code", "energy_above_hull_meV_per_atom": 53, "magnetic_order": "ferromagnetic"}, "notes_on_the_results": {"notes": ["Within 1.5 eV of the Fermi level the density of states, per eV and atom and averaged over about 0.1 eV, is highest (2.91) at −1.15 eV. Within 1.5 eV of the Fermi level it is lowest (0.30) at the upper end of that range."]}, "run_times": {"this_property": ["Our DFT code, r²SCAN single point with density of states (16 atoms, 320 k-points, 1,800-point k-mesh for the density of states, spin-polarised): 3.9 min on 16 vCPUs (AMD EPYC)."]}}